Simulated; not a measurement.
{"material": "amorphous Sb₆₀As₅Se₃₅", "nominal_atomic_percent": {"As": 5.0, "Sb": 60.0, "Se": 35.0}, "how_its_cells_were_made": "A learned potential (a NEP) cooled 6 melts of about 99 atoms (starting temperature 1200 K) at 0.7 to 2.1 K/ps, under 0.3 GPa, and another, PET-MAD, annealed them. VASP, in r²SCAN+rVV10 without spin, then relaxed each glass's atoms and volume at 0 K. The melts were cooled under a load, which was chosen to bring six trial glasses near their measured densities. So fast a quench leaves more disorder than a real glass has, and the composition may really crystallise or unmix.", "remarks": ["Some of these results are doubtful; see the notes after them."], "cell": "Number 4 of 5. One cell's values scatter about the glass's.", "atoms_in_the_cell": {"As": 5, "Sb": 61, "Se": 35}, "structure": {"method": "A learned potential's quench, last relaxed in r²SCAN+rVV10 by our DFT code.", "cubic_cell_side_angstrom": 14.567, "positions_angstrom": {"As": [[1.04, 7.81, 9.27], [3.94, 3.49, 0.34], [6.94, 5.47, 4.77], [9.02, 1.34, 8.74], [7.32, 5.76, 0.32]], "Sb": [[14.11, 13.05, 7.17], [1.61, 7.45, 6.63], [1.94, 4.59, 6.85], [7.91, 13.43, 9.3], [6.59, 10.55, 10.48], [9.82, 2.74, 5.59], [12.58, 9.77, 7.84], [12.25, 11.8, 13.13], [10.49, 12.67, 6.61], [11.5, 6.03, 0.72], [10.19, 4.82, 10.03], [6.34, 7.4, 2.22], [3.48, 7.67, 10.5], [8.61, 5.05, 6.84], [0.32, 10.01, 0.57], [5.37, 3.32, 4.68], [11.55, 12.48, 2.48], [7.17, 0.27, 5.22], [13.62, 2.39, 2.28], [3.37, 2.59, 10.14], [8.93, 7.29, 13.19], [14.32, 5.96, 1.58], [8.89, 3.8, 12.47], [3.6, 12.18, 6.64], [6.99, 3.04, 8.72], [10.18, 7.24, 5.71], [13.9, 9.61, 10.4], [2.04, 0.0, 7.35], [12.62, 0.53, 8.63], [0.06, 5.26, 9.55], [5.23, 1.32, 7.19], [13.51, 7.16, 5.43], [8.48, 10.12, 4.29], [5.27, 1.61, 13.47], [6.14, 3.63, 1.8], [11.27, 10.58, 4.77], [2.01, 4.66, 11.66], [13.45, 0.84, 4.72], [9.83, 1.28, 11.31], [12.43, 7.34, 12.84], [6.99, 6.75, 9.45], [5.88, 11.74, 2.15], [12.58, 3.14, 6.42], [5.24, 8.93, 8.53], [4.91, 6.85, 5.91], [0.1, 0.05, 0.82], [2.74, 9.39, 3.6], [3.2, 5.15, 4.26], [0.2, 12.37, 9.94], [4.05, 11.77, 11.15], [2.59, 13.72, 3.54], [0.63, 7.42, 13.76], [9.65, 7.66, 10.1], [8.54, 13.43, 14.27], [5.82, 3.62, 11.41], [0.28, 0.94, 12.03], [10.79, 1.89, 1.8], [6.47, 8.07, 11.97], [9.07, 9.63, 0.36], [12.65, 4.79, 11.56], [4.78, 5.89, 13.84]], "Se": [[2.76, 11.12, 8.91], [9.23, 11.33, 12.83], [0.02, 1.99, 9.62], [5.08, 9.25, 4.64], [0.42, 11.87, 13.34], [13.76, 8.12, 3.05], [12.26, 13.33, 10.53], [1.83, 1.29, 5.09], [9.83, 3.86, 3.25], [7.78, 12.55, 6.44], [8.16, 8.66, 6.48], [5.93, 12.84, 14.37], [11.23, 3.64, 14.21], [7.62, 14.54, 11.78], [8.9, 12.26, 2.11], [3.97, 4.98, 8.44], [2.65, 0.59, 1.43], [0.54, 3.24, 13.29], [11.54, 7.29, 8.08], [5.38, 13.84, 8.99], [10.89, 0.03, 4.05], [10.41, 10.9, 8.6], [5.43, 14.35, 3.36], [2.83, 0.56, 11.91], [13.64, 4.7, 4.57], [3.29, 11.27, 1.8], [6.4, 9.46, 0.53], [1.58, 10.95, 5.47], [12.22, 10.03, 0.62], [11.75, 13.99, 14.4], [2.96, 9.61, 12.16], [3.67, 7.1, 1.33], [9.09, 7.98, 2.87], [14.53, 12.95, 2.82], [7.45, 1.84, 0.51]]}}, "density": {"method": "The volume that VASP's r²SCAN+rVV10 gave after the learned potential's quench.", "known_error": "It was about 4% under the measured density in 32 chalcogenide glasses and films.", "g_per_cm3": 5.68}, "thermal_conductivity": {"method": "Calculated by the harmonic theory of Allen and Feldman, in r²SCAN+rVV10 without spin, by our plane-wave PAW DFT code. That relaxed the cell's atoms again at its volume, to 0.003 eV/Å, and found its force constants by perturbation theory, at 300 eV and Γ. They were interpolated to 4×4×4 wavevectors. The long-ranged forces of the Born charges are left out in this cell, where the filled and empty levels at that k-point, which may be a defect's, lie within 0.5 eV, and the levels there are smeared by 0.05 eV. A mode's diffusivity sums its couplings to the others by the heat flux, and we gave that sum's delta function a Gaussian's standard deviation of 0.32 meV, which is four spacings of the lower half of the modes. The modes have Bose–Einstein statistics, and the structure is frozen at every temperature. Anharmonicity, the long free paths of sound waves, any electrons' heat and a film's interfaces are left out.", "known_error": "It usually reads low, and it failed its check on changes. For about 35 chalcogenide glasses and films at room temperature, it gave a median of about 0.75 of the measured value, and 0.6 to 1.15 for eight in ten. Most bulk selenides read about 0.7, as did Ge₂Sb₂Te₅, the best-measured film, while one laboratory's films and two Te-rich glasses mostly read high. It followed the changes among bulk Ge–Ga–Se glasses, but among like tellurides it did worse than assuming none. Other temperatures are unchecked, and many such glasses soften or crystallise below 600 K.", "cautions": ["Some of these results are doubtful; see the notes after them."], "at_300_k_w_per_m_k": 0.179, "along_x_y_and_z_at_300_k_w_per_m_k": [0.178, 0.177, 0.181], "by_temperature_w_per_m_k": {"100 K": 0.164, "150 K": 0.173, "200 K": 0.176, "250 K": 0.178, "300 K": 0.179, "400 K": 0.18, "500 K": 0.18, "600 K": 0.18}, "notes_on_the_results": {"cautions": ["In this cell, some interpolated modes away from Γ are imaginary, and are left out."]}}, "notes_on_the_results": {"remarks": ["1 of the 6 melts showed Bragg peaks at first, and ended amorphous only when cooled again, faster.", "1 of the 6 melts ended with crystallites or stacked layers, and is left out."]}, "run_times": ["r²SCAN+rVV10 relaxation, perturbation theory and Allen–Feldman sums in our DFT code (101 atoms): 1,000 s on 16 vCPUs (AMD EPYC)."]}